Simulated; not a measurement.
{"film": "Ir", "face": "Ir(100)", "precursor": "Ir(EtCp)(chd)", "co_reactants": ["NH3"], "abbreviations": {"EtCpH": "1-ethylcyclopentadiene, C7H10", "EtCp": "ethylcyclopentadienyl, C7H9", "chd": "1,3-cyclohexadiene, C6H8", "C6H6": "benzene, C6H6"}, "about": "A calculated cycle of thermal atomic layer deposition (ALD), in growth on one face of the film itself, so it says nothing of nucleation on another material. Its values are calculated, and use a measurement only where they say so. The precursor and the process may never have been tried, and volatility wasn't calculated. * marks an adsorbed species, (g) a gas and (s) a solid. Formulas show which atoms are joined, and no multiple bonds.", "caveat": "In rev-vdW-DF2's tests of this slab with Cl, CO and an adatom, a finer k-mesh than the energies' moved an energy of adsorption by up to 0.009 eV (0.5%), a wider cell (where the site was the same) by 0.02 eV (0.9%), and more held layers by 0.06 eV (3.3%), where the percentages are of those energies' mean size. This face is as it was cut. A real clean Ir(100) takes on a denser, nearly hexagonal top layer, which many adsorbates undo, and which wasn't calculated.", "series": ["Thermal ALD on Ir(100) with NH3, in which the metal's precursor changes", "Thermal ALD on Ir(100) from Ir(EtCp)(chd), in which the co-reactant changes", "Thermal ALD from Ir(EtCp)(chd) and NH3, in which the film or its face changes"], "conditions": "Ir(EtCp)(chd) at 10 Pa for 2 s, then NH3 at 100 Pa for 10 s, each followed by 5 s in vacuum.", "method": {"slab": "The slab was cut from the crystal at rev-vdW-DF2's lattice (a = 3.859 Å), and is 7.7 Å thick, with its lowest 60% of atoms held. In rev-vdW-DF2 its surface energy is 22% above that of the lowest face that was tried, (111).", "dft": "Plane-wave PAW DFT in our DFT code. Each adsorbed fragment and each step was calculated alone on a slab about 11 to 14 Å wide. Learned potentials proposed poses and paths, and rev-vdW-DF2 gave the structures and the adsorbates' harmonic vibrations. r²SCAN+rVV10, optB88-vdW and RPBE are single points on those. optB88-vdW is close kin to rev-vdW-DF2, so their agreement shows little. RPBE has no dispersion, and can leave a molecule unbound on those structures, which acts as a false barrier to its landing, so its kinetics means little for bulky precursors.", "network": "The steps were listed by rule: the loss of each ligand, the scissions of small fragments, chosen transfers of H and of ligands, and the ways to volatile products. A step outside that list may be faster. A metal complex or silane that any of our cycles doses is taken only in the pose in which it lands, even where a step makes it on the face. Some have a form that is lower by 0.2 to about 2 eV, so such a step can be far too slow. A larger ligand breaks down only by the one or two routes that a rough search with the learned potential PET-MAD found easiest, and takes H in one order. That choice matters: for one Ru precursor, adding other cycles' carbon fragments cut the growth 7 to 600 times, and the precursor's own deposition thousands of times.", "rates": "Harmonic transition-state theory, on the adsorbates' own modes less a saddle's lowest, with those under 50 cm⁻¹ raised to that, and ideal gases with their full entropy. There's no tunnelling, and equivalent paths count once. Diffusion and a molecule's landing in its adsorbed state are assumed to have no barrier. An atom joins or leaves a solid, with no barrier, as a bare adatom. On a flat face a lone one usually lies well above the solid, so the last ligand may leave more easily at a real step or island. A metal atom can also do so with one of the face's O, as at a kink, and in a further run with one halogen. Either can give etching, which may or may not be real. Where DFT's layers of a compound film's own elements, or of Al or Zn, gather into islands, atoms also pass straight between those and the solids, which can speed etching as well as growth, though a step's values are a lone adatom's. Other atoms first have to leave theirs.", "simulation": "Our own mean-field rate equations, with 15 sites a nm² and nothing fitted to measurements, ran from the clean face for up to 100 cycles. Residues can go on building up for thousands, so even a growth that isn't marked as still changing may later fall, or stop. By-products never return, one with a metal, Si or B but no C or H leaves no faster than its vapour pressure in that functional allows (where it isn't also a reactant, and the calculated solids and 100 Pa of O2 can make it up; RPBE's is often many powers of ten above the others', and can give false etching), and the face keeps its structure. In a cycle, residues stay on top and block the face, and a solid that their chemical potentials favour is only noted. The precursor was also run by itself, on the steps that all its cycles on this face share, and once more with its metal's carbides, nitrides, oxides and phosphides free to grow and one atomic layer of the film within reach. Any carbon of its own can also become graphite, with no barrier, in a third such run, and in no other. In those three its own O, and its N except on a nitride, are crowded as its other fragments are. No other solid has a surface of its own, so the model can miss the growth of an oxide that ends a real window. The cycles ended sooner only where they repeated exactly, or were very slow to integrate. Any others are marked as still changing if their deposit varied by over 5% plus 0.005 atoms a nm² in the last 30, unless they swing. A swing's mean can depend on the time steps. Bare foreign adatoms that are under 1e-20 a site name no solid, unless the face also holds islands of them, or bare carbon chains.", "crowding": "A fragment's binding weakens as in DFT's layers of it, or of one with the same two or more atoms other than H, and steeply beyond the densest, which a small cell can make too sharp for a large ligand. Any other, and NH3, is raised by the layer's spreading pressure times its van der Waals footprint, and if it's volatile by at most its binding. Any attraction in DFT's layers is left out, unless single atoms gather into islands. A gas with a calculated vapour pressure counts as volatile above 1e-4 Pa, a sharp switch that can itself start or stop the growth. Only this cycle's own layers lend their curves, so another cycle on this face may crowd the same fragment differently. A molecule that may lie on top of the layer takes almost no room, so one that evaporates slowly can pile up past a layer. A metal complex's saddle is raised as its reactants are, and any other by the mean of its two sides. There are no hydrogen bonds between unlike species, so NH3 and H2O are hindered too much. In 5678 of our rev-vdW-DF2 calculations of a fragment or a saddle in a layer of another, made after this rule was chosen, the mean rise was 0.52 eV, and 0.80 eV by this rule, whose mean error was 0.50 eV (77% of the rises' mean size). 40% of those layers were of O, CO, Cl or F, and 75% on pure metals. A full layer can jam, since a step's products need their whole size in it, which can give a false lack of growth. Growth can be very sensitive to those sizes: making one residue 7% smaller cut one cycle's a hundredfold, and giving fragments that differ only in H their own sizes, in place of one, moved some onsets by over 200 K, in several functionals alike. The model also assumes that H crowds only H, that bare metal atoms crowd only each other, that a co-reactant's own O, N, halogen, Si, B, Al or Zn species crowd only each other (but for O beside a halide or oxide precursor), and that all the rest crowd each other. In DFT's layers those groups do crowd each other. The assumption stands in for a real layer's defects and for reactions on top of it, so the groups' amounts can add up to more than a real face holds. One further run has a single group. Where a layer was calculated in two cells, and its lone fragment binds more strongly in the wider one than in the narrower, that gain is left out, as is any smaller repulsion."}, "checks_against_measurements": ["This model missed our pass mark against published processes (70% of each outcome right, and temperatures within 50 K, better than guessing their median and 75% in order). So did an earlier version, whose cases guided its changes. It ran at its own doses, on flat faces, and is fitted to no case, but wasn't built blind to any. Growth counted, self-limited or not, at any temperature that the paper tried, unless one foreign solid stayed favoured. The figures are rev-vdW-DF2's. Its new cases are too few for a pass. Of 6 processes that grew the metal, it grew it in 3, but all of those are just old cases with one more dose. In 6 that grew an oxide or a nitride, it grew no metal, but nothing else either. For 7 precursors, its temperatures of decomposition were a mean 219 K from the published ones (42% of the absolute temperature; +162 K with its sign), or 120 K (23%; +40 K) if their carbon can become graphite, against 85 K for guessing their median. Many of the published ones are only upper bounds, and one is disputed. On the old cases, which are no test of the changes, it grew the metal in 19 of the 24 that did (RPBE in 4, and rev-vdW-DF2 in 2 if every adsorbate crowds every other), and wrongly in 3 of the 11 that didn't. It was off by 78 K (16%; +58 K) in 18 lowest reported temperatures of growth, against 47 K for guessing, and by 267 K (50%; +255 K) in 8 of decomposition, or 126 K (24%; +37 K) with graphite, against 86 K. Temperatures outside 50 to 650 °C count as those ends, and without graphite 9 of the 15 precursors didn't decompose below 650 °C. Most of the processes that grew the metal burn the ligands of Ru, Rh or Ir, and none confirms the model's growth from a chloride, or of a silicide or an aluminide.", "The model also missed our pass mark on published processes for Co, Cu, Ni, Pt, W and four nitrides, with no silicide or aluminide among them. They were listed beforehand, but the model was then changed after runs on closely related cycles, and a few weren't calculated. In rev-vdW-DF2 it grew the metal in 13 of 15 that did (7 if every adsorbate crowds every other, and 4 in RPBE), though two of those were only a Cu precursor's own decomposition. The count stayed at 13 until more of nitrogen's steps were added, which made it 14, but that came after these results had been seen, so the gain is no test. It grew the metal in just 2 of 12 more that had been set aside as poorer tests. It grew a conducting nitride in 2 of 10 that did, and only from 450 °C. Of 28 that gave an oxide, another nitride or nothing, it wrongly grew the conductor in 11 (4 with that crowding), and nothing in 14. With O₂ or O₃ as the only co-reactant, all 12 processes of Co, Cu, Ni and W really gave oxides, but it gave the metal in 7. It was off by a mean 122 K (23% of the absolute temperature; +89 K with its sign) in 11 lowest reported temperatures of growth, most of all on the nitrides, against 79 K for guessing their median. In 11 temperatures of decomposition, many only bounds and none on Cu or Ni, it was off by 264 K (51%; +264 K), or 135 K (26%; +84 K) with graphite, against 66 K. Those figures count as 650 °C the 2 that didn't grow below that, and the 7 that didn't decompose (1 with graphite).", "Against the tabulated enthalpies of 26 whole reactions of 12 precursors (halides, carbonyls and RuO₄), for each molecule of precursor, the mean absolute error was 1.57 eV (47% of the mean size) in rev-vdW-DF2, 1.59 (47%) in r²SCAN+rVV10, 1.94 (57%) in optB88-vdW and 1.76 (52%) in RPBE. Every one was too far uphill in every method, so the methods' spread doesn't show this error. VASP repeated three of them in all but RPBE, and was a further 0.05 to 0.36 eV uphill (2% to 13% of the error). In rev-vdW-DF2, 93 differences between them of over 0.3 eV (5.1 on average) were 15% off, and 95% had the right sign. So rev-vdW-DF2 missed our pass mark (0.5 eV and 15%). For 3 that burn two precursors' ligands, the mean absolute error was 5.53 eV (8.9% of the mean size) in rev-vdW-DF2, 4.46 (7.1%) in r²SCAN+rVV10, 5.67 (9.1%) in optB88-vdW and 4.88 (7.8%) in RPBE. So rev-vdW-DF2 missed our pass mark (the same).", "Against 15 barriers of small molecules on Ru, Rh, Ir and NiAl, derived from measurements (three are those of functionals that match molecular beams, one of them RPBE), the mean absolute error was 0.41 eV (46% of the mean size) in rev-vdW-DF2, 0.50 (55%) in r²SCAN+rVV10, 0.35 (39%) in optB88-vdW and 0.16 (18%) in RPBE. On average rev-vdW-DF2 put the 7 from the gas 0.56 eV (77%) too low, the 5 splittings on the surface 0.29 eV (31%) too low and the 3 recombinations 0.28 eV (22%) too high. In rev-vdW-DF2, 29 differences between them of over 0.2 eV (0.87 on average) were 58% off, and 86% had the right sign. So rev-vdW-DF2 missed our pass mark (0.2 eV and 25%, with differences under 50% off and 85% right in sign). RPBE met it. Trends between faces are barely tested. No measured case had a halogen, a precursor or a large ligand, or was on Mo or a silicide.", "Against 9 binding energies of H, O and small molecules on Ru, Rh and Ir, derived from measurements, the mean absolute error was 0.33 eV (29% of the mean size) in rev-vdW-DF2, 0.49 (43%) in r²SCAN+rVV10, 0.33 (29%) in optB88-vdW and 0.29 (25%) in RPBE. In rev-vdW-DF2, all of them were too strong. RPBE's error is mostly that of NH₃ and two alkanes, which it binds too weakly or not at all. In rev-vdW-DF2, 7 differences between them of over 0.2 eV (0.61 on average) were 25% off, and 100% had the right sign. So rev-vdW-DF2 missed our pass mark (0.2 eV and 25%, with differences under 50% off and 85% right in sign). Trends between faces are barely tested. No measured case had a halogen, a precursor or a large ligand, or was on Mo or a compound."], "this_network": {"fragments": 84, "steps": {"with a saddle": 104, "with an estimated top": 5, "dropped, since a fragment of theirs falls apart by itself": 1, "left out for want of a value": 1}, "layers": 13, "left_out": ["C2H5* → CH3* + CH2*"]}, "how_steps_are_given": "Each functional's list is the reaction energy and the barrier (electronic, in eV), and log10 of the rate constant per second at 200, 300 and 400 °C. All are for the bare face, and count from reactants that lie apart, so crowding changes them. A rate is the constant times each reactant's coverage, and a landing's is for one site at its dose's pressure. The bonds and the prefactor are rev-vdW-DF2's, and the prefactor goes with the electronic barrier at 300 °C. The lists of fastest steps rank only scissions, chosen transfers and desorption, and not additions or most other reverse steps, which may be faster.", "cycle": {"simulation": "rev-vdW-DF2's at 375 °C", "outcome": "self-limited growth", "its mean cycle's balance for each Ir atom, to two figures, without traces but with side reactions, which an endless supply of gas can make huge": "Ir(EtCp)(chd)(g) + 7.2e+06 NH3(g) → Ir(s) + 0.47 C6H6(g) + 0.26 C2H4(g) + 8 HCN(g) + 1.1e+07 H2(g) + 3.6e+06 N2(g) + 1.7 CH4(g)", "route": "One closed route along that cycle's net flows, for one unit of Ir. Others run beside it, so its net reaction needn't be the balance.", "net": {"reaction": "Ir(EtCp)(chd)(g) + 13 NH3(g) → Ir(s) + 13 HCN(g) + 43/2 H2(g)", "electronic energy, and free energy at 200, 300 and 400 °C with each gas at 1 bar, in eV": {"rev-vdW-DF2": [27.55, 9.31, 6.55, 3.73], "r²SCAN+rVV10": [30.72, 12.48, 9.72, 6.9], "optB88-vdW": [26.07, 7.83, 5.07, 2.25], "RPBE": [25.74, 7.5, 4.74, 1.92]}, "agreement": "The functionals agree on the sign at 300 °C, where they differ by up to 4.98 eV, or 76% of its mean size.", "by_other_methods": {"about": "Enthalpy at 298 K, partly from measurement. The gases and the solid's free atoms are in each method, in Gaussians, with rev-vdW-DF2's vibrations. The atoms condense by their elements' measured enthalpies of sublimation (CRC Handbook, 2000), and a compound forms from its elements in rev-vdW-DF2. It has no spin–orbit coupling, whose lowering of a heavy atom would put deposition further downhill. No rate or simulation uses it. Against the tabulated enthalpies of 12 reductions of gaseous halides and oxides by H₂, the mean absolute error was 0.46 eV (20% of the mean size) in ωB97M-V, 0.55 (23%) in ωB97M(2) and 0.35 (15%) in CCSD(T). So ωB97M-V missed our pass mark (0.5 eV and 15%). On the 26 reactions by which the slabs' methods were checked, the mean absolute error was 0.72 eV (21% of the mean size) in ωB97M-V, 0.85 (25%) in ωB97M(2) and 0.32 (9.4%) in CCSD(T). On the 3 that burn ligands, the mean absolute error was 1.68 eV (2.7% of the mean size) in ωB97M-V, 1.68 (2.7%) in ωB97M(2) and 0.32 (2.1%) in CCSD(T) (on the 1 that gave a value). No scored case had Rh or Ir.", "enthalpy_at_25_°C_eV": {"CCSD(T)": 22.05, "ωB97M-V": 23.7, "ωB97M(2)": 23.37}}}, "doses": [{"dose": "Ir(EtCp)(chd)", "sum": "Ir(EtCp)(chd)(g) → Ir(s) + 13/6 CCCHCHCC* + 19/3 H2(g)", "steps": [{"step": "Ir(EtCp)(chd)(g) → Ir(EtCp)(chd)*", "rev-vdW-DF2": [-1.62, 0.0, 3.6, 3.6, 3.5], "r²SCAN+rVV10": [-1.98, 0.0, 3.6, 3.6, 3.5], "optB88-vdW": [-1.7, 0.0, 3.6, 3.6, 3.5], "RPBE": [0.07, 0.07, -2.3, -2.0, -1.8]}, {"step": "Ir(EtCp)(chd)* → Ir(chd)* + (EtCp)*", "note": "Its top isn't a converged saddle, but is held where a learned potential's was.", "rev-vdW-DF2": [-4.15, 11.4, 11.6, 11.7], "r²SCAN+rVV10": [-4.49, 0.1, 12.1, 12.1, 12.2], "optB88-vdW": [-4.03, 0.26, 10.4, 10.7, 11.0], "RPBE": [-3.46, 8.0, 8.7, 9.3], "log10_prefactor": 13.0}, {"step": "Ir(chd)* → Ir(cyclo[CH2CHCHCHCHCH])* + H*", "rev-vdW-DF2": [-0.42, 0.44, 8.8, 9.3, 9.6], "r²SCAN+rVV10": [-0.53, 0.36, 9.7, 10.0, 10.2], "optB88-vdW": [-0.35, 0.57, 7.5, 8.2, 8.7], "RPBE": [-0.26, 1.09, 1.8, 3.5, 4.7], "bonds_at_the_saddle": "C–H 1.59 Å", "log10_prefactor": 13.1}, {"step": "(EtCp)* → cyclo[C(CH2CH2)CHCHCHCH]* + H*", "rev-vdW-DF2": [-0.48, 0.44, 8.6, 9.1, 9.6], "r²SCAN+rVV10": [-0.63, 0.37, 9.4, 9.8, 10.1], "optB88-vdW": [-0.4, 0.55, 7.5, 8.2, 8.8], "RPBE": [-0.1, 0.78, 5.0, 6.2, 7.0], "bonds_at_the_saddle": "C–H 1.44 Å", "log10_prefactor": 13.0}, {"step": "cyclo[C(CH2CH2)CHCHCHCH]* → cyclo[C(CH2CH)CHCHCHCH]* + H*", "rev-vdW-DF2": [-0.5, 0.14, 12.5, 12.6, 12.6], "r²SCAN+rVV10": [-0.61, 0.08, 13.0, 13.1, 13.0], "optB88-vdW": [-0.41, 0.22, 11.6, 11.8, 12.0], "RPBE": [-0.41, 0.21, 11.7, 11.9, 12.1], "bonds_at_the_saddle": "C–H 1.50 Å", "log10_prefactor": 13.8}, {"step": "Ir(cyclo[CH2CHCHCHCHCH])* → Ir* + cyclo[CH2CHCHCHCHCH]*", "rev-vdW-DF2": [-0.63, 5.5, 6.6, 7.4], "r²SCAN+rVV10": [-0.69, 0.57, 6.7, 7.5, 8.2], "optB88-vdW": [-0.6, 0.75, 4.7, 5.9, 6.8], "RPBE": [0.01, 1.45, -2.8, -0.2, 1.5], "bonds_at_the_saddle": "Ir–C 3.10 Å", "log10_prefactor": 12.5}, {"step": "cyclo[C(CH2CH)CHCHCHCH]* → cyclo[C(CH2C)CHCHCHCH]* + H*", "rev-vdW-DF2": [-0.14, 7.3, 8.3, 9.1], "r²SCAN+rVV10": [-0.25, 0.63, 7.6, 8.6, 9.3], "optB88-vdW": [-0.1, 0.72, 6.7, 7.8, 8.7], "RPBE": [-0.1, 0.71, 6.8, 7.9, 8.7], "bonds_at_the_saddle": "C–H 1.41 Å", "log10_prefactor": 14.1}, {"step": "cyclo[C(CH2C)CHCHCHCH]* → CHCHCHCHCCH2C*", "rev-vdW-DF2": [0.38, 1.09, 1.7, 3.7, 5.1], "r²SCAN+rVV10": [0.2, 1.07, 1.9, 3.9, 5.2], "optB88-vdW": [1.14, 1.2, 3.2, 4.7], "RPBE": [0.51, 1.13, 1.3, 3.3, 4.7], "bonds_at_the_saddle": "C–C 1.97 Å", "log10_prefactor": 13.3}, {"step": "cyclo[CH2CHCHCHCHCH]* → C6H6* + H*", "rev-vdW-DF2": [7.9, 8.9, 9.6], "r²SCAN+rVV10": [-0.79, 0.56, 8.3, 9.2, 9.8], "optB88-vdW": [-0.61, 7.1, 8.2, 9.0], "RPBE": [-0.57, 0.66, 7.2, 8.3, 9.0], "bonds_at_the_saddle": "C–H 1.33 Å", "log10_prefactor": 14.1}, {"step": "CHCHCHCHCCH2C* → CHCCHCHCCH2C* + H*", "rev-vdW-DF2": [0.13, 11.7, 11.9, 12.1], "r²SCAN+rVV10": [-0.7, 11.3, 11.6, 11.7], "optB88-vdW": [-0.69, 0.12, 11.7, 11.9, 12.1], "RPBE": [-0.7, 0.09, 12.1, 12.2, 12.3], "bonds_at_the_saddle": "C–H 1.35 Å", "log10_prefactor": 13.0}, {"step": "C6H6* → cyclo[CCHCHCHCHCH]* + H*", "rev-vdW-DF2": [0.66, 1.35, -0.1, 2.1, 3.7], "r²SCAN+rVV10": [0.6, 1.35, -0.2, 2.1, 3.7], "optB88-vdW": [0.72, 1.43, -1.0, 1.4, 3.1], "RPBE": [0.72, 1.41, -0.8, 1.6, 3.3], "bonds_at_the_saddle": "C–H 1.55 Å", "log10_prefactor": 14.0}, {"step": "CHCCHCHCCH2C* → CCH2CCHCHCC* + H*", "rev-vdW-DF2": [0.28, 0.98, 4.0, 5.6, 6.8], "r²SCAN+rVV10": [0.19, 0.97, 4.2, 5.8, 6.9], "optB88-vdW": [0.33, 1.04, 3.4, 5.1, 6.4], "RPBE": [0.34, 1.04, 3.4, 5.1, 6.4], "bonds_at_the_saddle": "C–H 1.52 Å", "log10_prefactor": 14.3}, {"step": "cyclo[CCHCHCHCHCH]* → cyclo[CCCHCHCHCH]* + H*", "rev-vdW-DF2": [-0.3, 0.37, 10.4, 10.9, 11.3], "r²SCAN+rVV10": [-0.36, 0.36, 10.4, 11.0, 11.3], "optB88-vdW": [-0.32, 0.37, 10.4, 10.9, 11.3], "RPBE": [-0.43, 0.25, 11.6, 12.0, 12.2], "bonds_at_the_saddle": "C–H 1.44 Å", "log10_prefactor": 14.2}, {"step": "CCH2CCHCHCC* → CCHCHCC* + CH2C*", "rev-vdW-DF2": [0.28, 1.17, 2.2, 4.2, 5.7], "r²SCAN+rVV10": [0.21, 1.24, 1.4, 3.6, 5.2], "optB88-vdW": [0.33, 1.11, 2.7, 4.7, 6.1], "RPBE": [0.22, 1.1, 2.9, 4.9, 6.2], "bonds_at_the_saddle": "C–C 2.54 Å", "log10_prefactor": 14.5}, {"step": "cyclo[CCCHCHCHCH]* → CCHCHCHCHC*", "rev-vdW-DF2": [0.3, 1.7, -4.3, -1.2, 0.9], "r²SCAN+rVV10": [0.23, 1.63, -3.5, -0.6, 1.4], "optB88-vdW": [0.55, 1.75, -4.8, -1.7, 0.5], "RPBE": [0.51, 1.83, -5.7, -2.4, -0.1], "bonds_at_the_saddle": "C–C 2.22 Å", "log10_prefactor": 13.7}, {"step": "CCHCHCHCHC* → CCHCHCHCC* + H*", "rev-vdW-DF2": [-0.34, 8.8, 9.6, 10.1], "r²SCAN+rVV10": [-0.48, 0.42, 9.6, 10.2, 10.6], "optB88-vdW": [-0.32, 0.52, 8.5, 9.3, 9.9], "RPBE": [-0.28, 0.54, 8.2, 9.1, 9.7], "bonds_at_the_saddle": "C–H 1.41 Å", "log10_prefactor": 13.9}, {"step": "CCHCHCHCC* → CCCHCHCC* + H*", "rev-vdW-DF2": [-0.34, 8.9, 9.7, 10.2], "r²SCAN+rVV10": [-0.48, 0.42, 9.7, 10.3, 10.7], "optB88-vdW": [-0.32, 0.53, 8.5, 9.3, 9.9], "RPBE": [-0.27, 0.56, 8.2, 9.0, 9.7], "bonds_at_the_saddle": "C–H 1.41 Å", "log10_prefactor": 14.0}, {"step": "CH2C* → CHC* + H*", "rev-vdW-DF2": [-0.34, 0.41, 9.7, 10.2, 10.6], "r²SCAN+rVV10": [-0.43, 0.37, 10.1, 10.6, 10.9], "optB88-vdW": [-0.3, 0.44, 9.3, 9.9, 10.4], "RPBE": [-0.23, 0.5, 8.7, 9.5, 10.0], "bonds_at_the_saddle": "C–H 1.44 Å", "log10_prefactor": 13.8}, {"step": "CHC* → CH* + C*", "times": "2/3", "rev-vdW-DF2": [-0.58, 1.35, -0.8, 1.6, 3.3], "r²SCAN+rVV10": [-0.71, 1.35, -0.9, 1.6, 3.3], "optB88-vdW": [-0.47, 1.4, -1.4, 1.1, 2.9], "RPBE": [-0.56, 1.35, -0.8, 1.6, 3.3], "bonds_at_the_saddle": "C–C 1.95 Å", "log10_prefactor": 13.5}, {"step": "2 CHC* → CCHCHC*", "times": "1/6", "rev-vdW-DF2": [0.29, 1.6, -4.2, -1.2, 0.9], "r²SCAN+rVV10": [0.35, 1.71, -5.4, -2.2, 0.0], "optB88-vdW": [0.3, 1.59, -4.2, -1.2, 0.9], "RPBE": [0.27, 1.64, -4.6, -1.6, 0.6], "bonds_at_the_saddle": "C–C 2.00 Å", "log10_prefactor": 12.8}, {"step": "CH* → C* + H*", "times": "2/3", "rev-vdW-DF2": [0.09, 1.03, 3.5, 5.2, 6.5], "r²SCAN+rVV10": [0.01, 1.06, 3.3, 5.0, 6.3], "optB88-vdW": [0.13, 1.09, 2.9, 4.8, 6.1], "RPBE": [0.14, 1.08, 3.0, 4.8, 6.1], "bonds_at_the_saddle": "C–H 1.46 Å", "log10_prefactor": 14.3}, {"step": "CCHCHC* + C* → CCHCHCC*", "times": "1/6", "rev-vdW-DF2": [0.43, 1.81, -6.1, -2.7, -0.4], "r²SCAN+rVV10": [0.5, 2.0, -8.0, -4.4, -1.7], "optB88-vdW": [0.3, 1.79, -5.9, -2.6, -0.2], "RPBE": [0.45, 1.8, -5.9, -2.6, -0.3], "bonds_at_the_saddle": "C–C 1.87 Å", "log10_prefactor": 13.2}, {"step": "CCHCHCC* + C* → CCCHCHCC*", "times": "7/6", "rev-vdW-DF2": [0.0, 1.39, -1.9, 0.7, 2.5], "r²SCAN+rVV10": [0.08, 1.5, -3.1, -0.3, 1.7], "optB88-vdW": [0.0, 1.34, -1.3, 1.2, 2.9], "RPBE": [0.02, 1.42, -2.1, 0.5, 2.3], "bonds_at_the_saddle": "C–C 2.22 Å", "log10_prefactor": 12.9}, {"step": "2 H* → H2*, with no saddle by assumption", "times": "19/3", "note": "Many starts of H2* fell apart as they relaxed on the learned potential PET-MAD, so the simulation lets it split and rejoin with no saddle, beside any path that has one. DFT didn't test that.", "reaction_energy_eV": {"rev-vdW-DF2": 1.24, "r²SCAN+rVV10": 1.51, "optB88-vdW": 1.13, "RPBE": 1.04}}, {"step": "H2* → H2(g)", "times": "19/3", "rev-vdW-DF2": [0.05, 0.05, 11.7, 11.6, 11.6], "r²SCAN+rVV10": [0.07, 0.07, 11.5, 11.5, 11.4], "optB88-vdW": [0.06, 0.06, 11.5, 11.5, 11.5], "RPBE": [-0.03, 0.0, 12.6, 12.3, 12.2], "log10_prefactor": 12.1}, {"step": "Ir* → Ir(s)", "reaction_energy_eV": {"rev-vdW-DF2": -0.85, "r²SCAN+rVV10": -0.91, "optB88-vdW": -0.74, "RPBE": -0.7}}]}, {"dose": "NH3", "sum": "13/6 CCCHCHCC* + 13 NH3(g) → 13 HCN(g) + 91/6 H2(g)", "steps": [{"step": "CCCHCHCC* → CCHCHCC* + C*", "times": "13/6", "rev-vdW-DF2": [0.0, 1.39, -1.4, 1.2, 2.9], "r²SCAN+rVV10": [-0.08, 1.42, -1.7, 0.9, 2.8], "optB88-vdW": [0.0, 1.33, -0.7, 1.7, 3.4], "RPBE": [-0.02, 1.39, -1.4, 1.1, 2.9], "bonds_at_the_saddle": "C–C 2.22 Å", "log10_prefactor": 13.4}, {"step": "CCHCHCC* → CCHCHC* + C*", "times": "13/6", "rev-vdW-DF2": [-0.43, 1.38, -0.4, 2.0, 3.8], "r²SCAN+rVV10": [-0.5, 1.5, -1.7, 1.0, 2.9], "optB88-vdW": [-0.3, 1.49, -1.6, 1.1, 3.0], "RPBE": [-0.45, 1.35, -0.1, 2.3, 4.0], "bonds_at_the_saddle": "C–C 1.87 Å", "log10_prefactor": 14.2}, {"step": "CCHCHC* → 2 CHC*", "times": "13/6", "rev-vdW-DF2": [-0.29, 1.3, 0.1, 2.4, 4.0], "r²SCAN+rVV10": [-0.35, 1.35, -0.5, 1.9, 3.6], "optB88-vdW": [-0.3, 1.29, 0.2, 2.5, 4.1], "RPBE": [-0.27, 1.37, -0.6, 1.8, 3.5], "bonds_at_the_saddle": "C–C 2.00 Å", "log10_prefactor": 13.9}, {"step": "NH3(g) → NH3*", "times": "13", "rev-vdW-DF2": [-1.39, 0.0, 5.3, 5.2, 5.2], "r²SCAN+rVV10": [-1.55, 0.0, 5.3, 5.2, 5.2], "optB88-vdW": [-1.37, 0.0, 5.3, 5.2, 5.2], "RPBE": [-0.86, 0.0, 5.3, 5.2, 5.2]}, {"step": "NH3* → NH2* + H*", "times": "13", "rev-vdW-DF2": [-0.35, 1.06, 2.3, 4.0, 5.2], "r²SCAN+rVV10": [-0.46, 1.04, 2.5, 4.2, 5.3], "optB88-vdW": [-0.31, 1.11, 1.7, 3.5, 4.8], "RPBE": [-0.19, 1.21, 0.7, 2.7, 4.1], "bonds_at_the_saddle": "N–H 1.37 Å", "log10_prefactor": 13.3}, {"step": "NH2* → NH* + H*", "times": "13", "rev-vdW-DF2": [1.25, 2.4, 4.4, 5.7], "r²SCAN+rVV10": [0.1, 1.32, 1.7, 3.7, 5.2], "optB88-vdW": [0.24, 1.3, 1.8, 3.9, 5.3], "RPBE": [0.3, 1.34, 1.5, 3.6, 5.1], "bonds_at_the_saddle": "N–H 1.49 Å", "log10_prefactor": 15.3}, {"step": "NH* → H* + N*", "times": "13", "rev-vdW-DF2": [0.27, 1.15, 2.8, 4.6, 5.9], "r²SCAN+rVV10": [0.26, 1.22, 2.0, 4.0, 5.4], "optB88-vdW": [0.3, 1.16, 2.7, 4.5, 5.8], "RPBE": [0.26, 1.09, 3.4, 5.1, 6.3], "bonds_at_the_saddle": "N–H 1.43 Å", "log10_prefactor": 14.7}, {"step": "CHC* + H* → C2H2*", "times": "13/3", "rev-vdW-DF2": [-0.21, 0.73, 5.1, 6.5, 7.4], "r²SCAN+rVV10": [-0.11, 0.81, 4.2, 5.8, 6.8], "optB88-vdW": [-0.27, 0.73, 5.1, 6.5, 7.4], "RPBE": [-0.26, 0.72, 5.2, 6.6, 7.5], "bonds_at_the_saddle": "C–H 1.47 Å", "log10_prefactor": 12.9}, {"step": "C2H2* → 2 CH*", "times": "13/3", "rev-vdW-DF2": [-0.46, 1.28, 0.3, 2.6, 4.2], "r²SCAN+rVV10": [-0.61, 1.28, 0.4, 2.7, 4.3], "optB88-vdW": [-0.34, 1.27, 0.4, 2.7, 4.3], "RPBE": [-0.44, 1.28, 0.3, 2.6, 4.2], "bonds_at_the_saddle": "C–C 2.02 Å", "log10_prefactor": 13.9}, {"step": "CH* → C* + H*", "times": "26/3", "values": "as above"}, {"step": "C* + N* → CN*", "times": "13", "rev-vdW-DF2": [0.03, 1.57, -4.4, -1.4, 0.6], "r²SCAN+rVV10": [0.06, 1.68, -5.6, -2.4, -0.2], "optB88-vdW": [-0.06, 1.44, -2.9, -0.2, 1.7], "RPBE": [0.01, 1.53, -3.9, -1.0, 1.0], "bonds_at_the_saddle": "C–N 2.01 Å", "log10_prefactor": 12.4}, {"step": "CN* + H* → HCN*", "times": "13", "rev-vdW-DF2": [0.0, 0.71, 5.2, 6.6, 7.5], "r²SCAN+rVV10": [0.14, 0.79, 4.3, 5.8, 6.9], "optB88-vdW": [-0.03, 0.71, 5.2, 6.5, 7.5], "RPBE": [-0.03, 0.72, 5.2, 6.5, 7.5], "bonds_at_the_saddle": "C–H 1.44 Å", "log10_prefactor": 12.8}, {"step": "HCN* → HCN(g)", "times": "13", "rev-vdW-DF2": [2.28, 2.28, -6.6, -2.4, 0.5], "r²SCAN+rVV10": [2.52, 2.52, -9.1, -4.5, -1.3], "optB88-vdW": [2.14, 2.14, -5.0, -1.2, 1.6], "RPBE": [1.49, 1.49, 1.9, 4.6, 6.4], "log10_prefactor": 17.6}, {"step": "2 H* → H2*, with no saddle by assumption", "times": "91/6", "values": "as above"}, {"step": "H2* → H2(g)", "times": "91/6", "values": "as above"}]}]}, "competing_reactions": {"fastest_steps_of_each_reactant_and_ligand": {"Ir(EtCp)(chd)*": [{"step": "Ir(EtCp)(chd)* → Ir(chd)* + (EtCp)*", "values": "as above"}, {"step": "Ir(EtCp)(chd)* + H* → Ir(chd)* + EtCpH*", "note": "Its top isn't a converged saddle, but is held where a learned potential's was.", "rev-vdW-DF2": [-3.43, 0.13, 11.3, 11.4, 11.4], "r²SCAN+rVV10": [-3.65, 0.02, 12.4, 12.3, 12.2], "optB88-vdW": [-3.37, 0.25, 10.0, 10.3, 10.5], "RPBE": [-2.7, 0.52, 7.2, 7.9, 8.5], "log10_prefactor": 12.5}, {"step": "Ir(EtCp)(chd)* → Ir(cyclo[C(CH2CH2)CHCHCHCH])(chd)* + H*", "rev-vdW-DF2": [-4.17, 7.8, 8.5, 9.1], "r²SCAN+rVV10": [-4.68, 0.47, 9.0, 9.6, 10.0], "optB88-vdW": [-3.91, 0.8, 5.5, 6.7, 7.5], "RPBE": [-2.42, 1.13, 2.0, 3.8, 5.0], "bonds_at_the_saddle": "C–H 1.42 Å", "log10_prefactor": 13.7}, {"step": "Ir(EtCp)(chd)* → Ir(EtCp)(chd)(g)", "rev-vdW-DF2": [1.62, 1.62, 0.9, 3.8, 5.8], "r²SCAN+rVV10": [1.98, 1.98, -2.9, 0.7, 3.2], "optB88-vdW": [1.7, 1.7, 0.1, 3.1, 5.2], "RPBE": [-0.07, 0.0, 13.0, 13.1, 13.1], "log10_prefactor": 18.1}], "NH3*": [{"step": "NH3* + NH* → 2 NH2*", "rev-vdW-DF2": [-0.52, 6.5, 7.3, 8.0], "r²SCAN+rVV10": [-0.56, 0.65, 5.8, 6.8, 7.5], "optB88-vdW": [-0.54, 0.57, 6.7, 7.5, 8.1], "RPBE": [-0.48, 0.56, 6.8, 7.6, 8.2], "bonds_at_the_saddle": "N–H 1.29 Å, N–H 1.31 Å", "log10_prefactor": 12.5}, {"step": "NH3* + N* → NH2* + NH*", "rev-vdW-DF2": [-0.62, 0.72, 5.0, 6.1, 6.8], "r²SCAN+rVV10": [-0.72, 0.77, 4.5, 5.6, 6.5], "optB88-vdW": [-0.61, 0.68, 5.4, 6.4, 7.1], "RPBE": [-0.44, 0.75, 4.7, 5.8, 6.6], "bonds_at_the_saddle": "N–H 1.16 Å, N–H 1.50 Å", "log10_prefactor": 12.4}, {"step": "NH3* → NH2* + H*", "values": "as above"}, {"step": "NH3* → NH3(g)", "rev-vdW-DF2": [1.39, 1.39, 1.6, 4.0, 5.6], "r²SCAN+rVV10": [1.55, 1.55, -0.1, 2.5, 4.3], "optB88-vdW": [1.37, 1.37, 1.8, 4.1, 5.7], "RPBE": [0.86, 0.86, 7.3, 8.6, 9.6], "log10_prefactor": 16.2}], "(EtCp)*": [{"step": "(EtCp)* → cyclo[C(CH2CH2)CHCHCHCH]* + H*", "values": "as above"}], "chd*": [{"step": "chd* → cyclo[CH2CHCHCHCHCH]* + H*", "rev-vdW-DF2": [-0.93, 0.12, 12.5, 12.6, 12.6], "r²SCAN+rVV10": [-1.1, 0.04, 13.0, 13.1, 13.1], "optB88-vdW": [-0.86, 0.19, 11.8, 12.0, 12.1], "RPBE": [-0.76, 0.24, 11.3, 11.6, 11.8], "bonds_at_the_saddle": "C–H 1.39 Å", "log10_prefactor": 13.7}, {"step": "chd* → chd(g)", "rev-vdW-DF2": [2.98, 2.98, -13.1, -7.6, -3.8], "r²SCAN+rVV10": [3.4, 3.4, -17.4, -11.2, -6.8], "optB88-vdW": [2.84, 2.84, -11.6, -6.3, -2.7], "RPBE": [1.36, 1.36, 4.2, 6.7, 8.4], "log10_prefactor": 18.7}]}, "the_precursor_alone": {"about": "One dose and purge of the precursor on the clean face at 400 °C, in rev-vdW-DF2's simulation.", "gases_given_off_less_taken_up_per_nm2": {"H2(g)": 7.9, "Ir(EtCp)(chd)(g)": -1.4, "C6H6(g)": 0.34}, "left_on_each_nm2": {"CCCHCHCC*": 2.2, "CHCCHCHC*": 0.52, "C*": 0.23, "CCHCHC*": 0.057}, "one_of_its_routes": "Ir(EtCp)(chd)(g) → Ir(s) + C6H6(g) + 1/3 CCCHCHCC* + CHCCHCHC* + 11/3 H2(g)", "steps": [{"step": "Ir(EtCp)(chd)(g) → Ir(EtCp)(chd)*", "values": "as above"}, {"step": "Ir(EtCp)(chd)* → Ir(chd)* + (EtCp)*", "values": "as above"}, {"step": "Ir(chd)* → Ir(cyclo[CH2CHCHCHCHCH])* + H*", "values": "as above"}, {"step": "(EtCp)* → cyclo[C(CH2CH2)CHCHCHCH]* + H*", "values": "as above"}, {"step": "cyclo[C(CH2CH2)CHCHCHCH]* → cyclo[C(CH2CH)CHCHCHCH]* + H*", "values": "as above"}, {"step": "Ir(cyclo[CH2CHCHCHCHCH])* → Ir* + cyclo[CH2CHCHCHCHCH]*", "values": "as above"}, {"step": "cyclo[C(CH2CH)CHCHCHCH]* → cyclo[C(CH2C)CHCHCHCH]* + H*", "values": "as above"}, {"step": "cyclo[C(CH2C)CHCHCHCH]* → CHCHCHCHCCH2C*", "values": "as above"}, {"step": "cyclo[CH2CHCHCHCHCH]* → C6H6* + H*", "values": "as above"}, {"step": "CHCHCHCHCCH2C* → CHCCHCHCCH2C* + H*", "values": "as above"}, {"step": "CHCCHCHCCH2C* → CHCCHCHC* + CH2C*", "rev-vdW-DF2": [0.19, 1.16, 2.2, 4.3, 5.7], "r²SCAN+rVV10": [0.15, 1.24, 1.4, 3.6, 5.2], "optB88-vdW": [0.26, 1.11, 2.8, 4.7, 6.1], "RPBE": [0.14, 1.1, 2.9, 4.8, 6.2], "bonds_at_the_saddle": "C–C 2.50 Å", "log10_prefactor": 14.5}, {"step": "C6H6* → C6H6(g)", "rev-vdW-DF2": [3.11, 3.11, -15.5, -9.8, -5.8], "r²SCAN+rVV10": [3.58, 3.58, -20.5, -13.9, -9.3], "optB88-vdW": [2.9, 2.9, -13.3, -8.0, -4.3], "RPBE": [1.42, 1.42, 2.5, 5.0, 6.8], "log10_prefactor": 17.5}, {"step": "CH2C* → CHC* + H*", "values": "as above"}, {"step": "CHC* → CH* + C*", "times": "1/3", "values": "as above"}, {"step": "2 CHC* → CCHCHC*", "times": "1/3", "values": "as above"}, {"step": "CH* → C* + H*", "times": "1/3", "values": "as above"}, {"step": "CCHCHC* + C* → CCHCHCC*", "times": "1/3", "values": "as above"}, {"step": "CCHCHCC* + C* → CCCHCHCC*", "times": "1/3", "values": "as above"}, {"step": "2 H* → H2*, with no saddle by assumption", "times": "11/3", "values": "as above"}, {"step": "H2* → H2(g)", "times": "11/3", "values": "as above"}, {"step": "Ir* → Ir(s)", "values": "as above"}]}, "by_thermodynamics": {"about": "Each reactant's most favourable overall reaction by itself or with the film, whatever its rate, among the calculated solids and this network's gases, by rev-vdW-DF2's free energy at 300 °C.", "Ir(EtCp)(chd)": {"reaction": "Ir(EtCp)(chd)(g) → Ir(s) + 35/4 C(s) + 17/4 CH4(g)", "electronic energy, and free energy at 200, 300 and 400 °C with each gas at 1 bar, in eV": {"rev-vdW-DF2": [-5.58, -7.75, -8.15, -8.54], "r²SCAN+rVV10": [-5.75, -7.93, -8.33, -8.71], "optB88-vdW": [-5.77, -7.94, -8.34, -8.73], "RPBE": [-4.66, -6.84, -7.24, -7.62]}, "agreement": "The functionals agree on the sign at 300 °C, where they differ by up to 1.10 eV, or 14% of its mean size."}, "NH3": {"reaction": "NH3(g) → 3/2 H2(g) + 1/2 N2(g)", "electronic energy, and free energy at 200, 300 and 400 °C with each gas at 1 bar, in eV": {"rev-vdW-DF2": [0.84, -0.01, -0.12, -0.24], "r²SCAN+rVV10": [0.99, 0.14, 0.03, -0.09], "optB88-vdW": [0.77, -0.08, -0.19, -0.31], "RPBE": [0.8, -0.05, -0.16, -0.28]}, "agreement": "The functionals disagree on the sign at 300 °C, where they differ by up to 0.22 eV, or 176% of its mean size."}}, "decomposition_in_the_gas": {"method": "Single points in Gaussian bases in our DFT code, on PBE0-D3(BJ) structures, for the single steps that a search with the learned potential OrbMol-v2 found likeliest. Saddles have transition-state theory's rates, and bonds that break without one a ceiling, from rejoining at every collision. The rates are for 10 Pa of the vapour in 100 Pa of N2, and are forward ones alone, so less is lost where the products rejoin. Surfaces, chains and routes of several steps aren't counted, and can be far faster. Against 5 measured rates of silanes' and aluminium alkyls' eliminations at high pressure, the rates were off by a mean factor of 18.1 in ωB97M-V, 19.8 in PBE0-D3(BJ) and 86.0 in r²SCAN-D4. As free-energy barriers, in ωB97M-V, 8 differences between them of over 0.2 eV (0.68 on average) were 29% off, and 100% had the right sign. So ωB97M-V missed our pass mark (tenfold, with differences under 50% off and 85% right in sign). No transition metal's rate was checked, nor the slowing at low pressure. These rates aren't in the simulation.", "Ir(EtCp)(chd)": {"fastest_at_400_°C": "Ir(EtCp)(chd) → Ir(cyclo[C(CH2)CHCHCHCH])(chd) + CH3", "doubts": ["A cyclic diene can pass its hydrogens to the metal and on to another ligand, or lose them as H2, in several steps, which the total lacks."], "log10 of a ceiling on the calculated channels' forward rate per second at 200, 300 and 400 °C": {"ωB97M-V": [-18.8, -12.1, -7.4], "PBE0-D3(BJ)": [-17.1, -10.7, -6.2], "r²SCAN-D4": [-13.6, -7.8, -3.8], "ωB97M(2)": [-19.1, -12.3, -7.6], "CCSD(T)": [-18.1, -11.6, -7.0]}}, "NH3": {"fastest_at_400_°C": "NH3 → NH2 + H", "log10 of a ceiling on the calculated channels' forward rate per second at 200, 300 and 400 °C": {"ωB97M-V": [-38.2, -29.6, -23.6], "PBE0-D3(BJ)": [-36.8, -28.6, -22.7], "r²SCAN-D4": [-36.3, -28.1, -22.3], "ωB97M(2)": [-38.4, -29.8, -23.8], "CCSD(T)": [-37.9, -29.4, -23.5]}}}}, "simulated_growth": {"about": "Simulated every 25 °C. Growth is the metal's atoms a nm² in the last cycle, and counts from 0.15. It's unlimited, as in chemical vapour deposition, if it's over 30 or if a dose of the precursor by itself still deposits over a quarter as much after 200 to 1,900 s of it, on the shared steps, which lack any traps or routes that this cycle's add. That deposit may then still be changing, by tenfold or more. What one reactant deposits otherwise is named at about that share, and etching is a net loss of the metal. Such rates assume an endless supply of gas. Self-limited growth needn't be saturated, since the cycle may clear the residues that stop a reactant by itself. A window is where growth is self-limited, the metal's share of the deposit is within 9 at.% of the film's, the precursor doesn't go on depositing with its residues, and no foreign solid is named. One is named only if it's favoured at the end of every dose (in unlimited growth, of the precursor's), among the elements and the incomplete set of compounds, nearly all binary, that were calculated. The face also has to hold over one atom a nm² of each of its foreign elements, even if only in whole ligands, so a solid may be favoured within a window too. Of several, the one that gains most for each of its atoms is named, though another may be more stable. Where the cycles swing, and no solid passes that test in all of them, one that passes it in over half of them is named. All four functionals put every checked deposition from a halide, a carbonyl or RuO4 too far uphill, by about half of its enthalpy's mean size, so a lack of growth, or etching, may be false even where they agree.", "doubt": "The precursor's carbon has no sink in the model's main runs, so any that stays shuts the face, and limits the growth by assumption. A lack of deposition by the precursor alone, or a window's upper end, is therefore no sign that it's stable. In the other limit, if its carbon can also become graphite with no barrier, which may be too easy, the precursor alone first goes on depositing at 300 °C in rev-vdW-DF2. Only bare C atoms and chains become graphite, so any other fragments can jam the face, and delay that by over 100 K. At 350 to 375 °C in rev-vdW-DF2; 325 to 350 °C in optB88-vdW the cycles don't settle, but swing, and their mean is given. Such swings need the model's uniform layer, and may not be real. Whether rev-vdW-DF2 has a window rests on which adsorbates are assumed to crowd each other.", "rev-vdW-DF2": {"outcomes": {"50 to 325 °C": "no growth of Ir, with solid C favoured", "350 to 650 °C": "self-limited growth"}, "°C": [100, 150, 200, 250, 300, 350, 400], "Ir in a cycle": [0, 0, 0, 0, 0, 0.28, 0.84], "Ir from the precursor alone, with no sink for its carbon": [0, 0, 0, 0, 0, 0, 0], "Ir from the precursor alone, if its residues can form solids, and its carbon graphite, with no barrier": [0, 0, 0, 0, 0.44, 5.4, 28], "where_the_layer_swings_from_cycle_to_cycle_so_that_the_last_ones'_mean_is_given": "350 to 375 °C", "C left in broken ligands by its first dose": [19, 18, 18, 17, 17, 17, 16], "at_325_°C_where_the_cycles_give_no_growth": {"left_on_each_nm2": {"CHCCHCHC*": 2.1, "C*": 0.61, "CCHCHC*": 0.36}}}, "r²SCAN+rVV10": {"outcomes": {"50 to 75 °C": "no growth of Ir", "100 to 350 °C": "no growth of Ir, with solid C favoured", "375 °C": "self-limited growth, with solid C favoured", "400 to 650 °C": "self-limited growth"}, "°C": [100, 150, 200, 250, 300, 350, 400], "Ir in a cycle": [0, 0, 0, 0, 0, 0.07, 0.55], "Ir from the precursor alone, with no sink for its carbon": [0, 0, 0, 0, 0, 0, 0], "Ir from the precursor alone, if its residues can form solids, and its carbon graphite, with no barrier": [0, 0, 0, 0, 0, 9.8], "C left in broken ligands by its first dose": [24, 24, 24, 22, 18, 18, 18], "at_350_°C_where_the_cycles_give_no_growth": {"left_on_each_nm2": {"CCHCHC*": 1.9, "CHCCHCHC*": 1.5, "CCCHCHCC*": 0.34, "CCHCHCC*": 0.12}, "most_limiting_step": "None was confirmed. Making NH2* → NH* + H* ten times faster both ways raises the growth a few cycles later from 0.07 to 0.12, the most of 37 tried that pile up no residue, but that gain fades. Over the last 20 of 200 more cycles the mean growth is 0.1 with that haste, and 0.07 without. No other step was followed so long."}}, "optB88-vdW": {"outcomes": {"50 °C": "no growth of Ir", "75 to 300 °C": "no growth of Ir, with solid C favoured", "325 °C": "self-limited growth, with solid C favoured", "350 to 650 °C": "self-limited growth"}, "°C": [100, 150, 200, 250, 300, 350, 400], "Ir in a cycle": [0, 0, 0, 0, 0, 0.63, 1.3], "Ir from the precursor alone, with no sink for its carbon": [0, 0, 0, 0, 0, 0, 0], "Ir from the precursor alone, if its residues can form solids, and its carbon graphite, with no barrier": [0, 0, 0, 0, 1.2, 6.7, 44], "where_the_layer_swings_from_cycle_to_cycle_so_that_the_last_ones'_mean_is_given": "325 to 350 °C", "C left in broken ligands by its first dose": [18, 18, 17, 17, 17, 17, 16], "at_300_°C_where_the_cycles_give_no_growth": {"left_on_each_nm2": {"CHCCHCHC*": 1.5, "CCHCHC*": 1.4, "CCHCHCC*": 0.54, "CCCHCHCC*": 0.34}, "most_limiting_step": "NH* → H* + N*, in the dose and purge of NH3. Its barrier on the bare face is 1.16 eV. Made ten times faster both ways, it raises the growth a few cycles later from 0.00079 to 0.0075, the most of 38 tried that pile up no residue. Over the last 20 of 200 more cycles the mean growth is 0.013 with that haste, and 0.0009 without."}}, "RPBE": {"outcomes": {"50 to 650 °C": "no growth of Ir"}, "°C": [100, 150, 200, 250, 300, 350, 400], "Ir in a cycle": [0, 0, 0, 0, 0, 0, 0], "Ir from the precursor alone, with no sink for its carbon": [0, 0, 0, 0, 0, 0, 0], "Ir from the precursor alone, if its residues can form solids, and its carbon graphite, with no barrier": [0, 0, 0, 0, 0, 0, 0], "C left in broken ligands by its first dose": [0, 0, 0, 0, 0, 0, 0], "at_400_°C_where_the_cycles_give_no_growth": {"left_on_each_nm2": {}, "most_limiting_step": "Ir(EtCp)(chd)* → Ir(chd)* + (EtCp)*, in the dose and purge of Ir(EtCp)(chd). Its barrier on the bare face is 0.49 eV. Made ten times faster both ways, it raises the growth a few cycles later from 7e-05 to 0.00064, the most of 38 tried that pile up no residue. Over the last 20 of 200 more cycles the mean growth is 0.0006 with that haste, and 7e-05 without."}}, "rev-vdW-DF2, if every adsorbate crowds every other": {"50 to 650 °C": "no growth of Ir, with solid C favoured"}}, "one_simulated_cycle": {"about": "The mean of the last 40 of the 100 cycles, which swing, of rev-vdW-DF2's simulation at 375 °C, on each nm². Only the largest amounts are given.", "doses": [{"dose": "Ir(EtCp)(chd)", "gases_given_off_less_taken_up": {"H2(g)": 3.3, "Ir(EtCp)(chd)(g)": -0.65, "C6H6(g)": 0.3}, "left_after_its_purge": {"C*": 3.8, "CCCHCHCC*": 1.1, "CHCCHCHC*": 0.18}}, {"dose": "NH3", "gases_given_off_less_taken_up": {"H2(g)": 7000000, "NH3(g)": -4700000, "N2(g)": 2400000, "HCN(g)": 5.2, "CH4(g)": 1.1}, "left_after_its_purge": {"C*": 4.4}}]}, "simulated_window_up_to_400_°C": {"rev-vdW-DF2": "350 to 400 °C", "r²SCAN+rVV10": "400 °C", "optB88-vdW": "350 to 400 °C", "RPBE": "none", "agreement": "The functionals disagree on whether there is one.", "rev-vdW-DF2, if every adsorbate crowds every other": "none", "rev-vdW-DF2, if the steps whose tops weren't found have no barrier": "350 to 400 °C", "what the precursor's own deposition leaves of each window if its carbon can also become graphite with no barrier": {"rev-vdW-DF2": "none", "r²SCAN+rVV10": "none", "optB88-vdW": "none"}, "caveat": "Within rev-vdW-DF2's window, a long dose of the precursor by itself favours solid C. It might go on decomposing on that solid, which the model can't show, so a real window may end far lower.", "solids_within_a_cycle": "At 375 °C, in most or all of the last cycles, rev-vdW-DF2 favours solid C after Ir(EtCp)(chd), by 0.87 eV an atom. The model keeps such atoms on top, for another dose to remove, so a real film may be less pure, or that solid.", "self-limited growth, without the window's other conditions": {"rev-vdW-DF2": "350 to 400 °C", "r²SCAN+rVV10": "375 to 400 °C", "optB88-vdW": "325 to 400 °C", "RPBE": "none"}}}